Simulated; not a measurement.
{"formula": "BaMgIn", "space_group": "P4/nmm", "property": "plasma frequency and Fermi velocity", "method": {"name": "r²SCAN", "program": "The DFT code and BoltzTraP2 26.3.1", "known_error": "In our tests on 28 metals, its plasma frequencies missed the measured ones by 13% in the median and were mostly too high, most of all in the magnets Fe and FeSn, at 1.7 and 2.6 times the measured."}, "notes": ["BoltzTraP2 interpolated the bands from 250 irreducible k-points. The sums over the Fermi surface are at 300 K, without spin–orbit coupling. The plasma frequency is Drude's, unscreened. All electrons are taken to have one mean free path λ, which isn't calculated. Correlations that make electrons heavier are left out."], "structure": {"origin_choice": 2, "cell": {"a": 5.008, "c": 8.252}, "sites": [["Ba", "2c", 0.25, 0.25, 0.3312], ["Mg", "2a", 0.75, 0.25, 0], ["In", "2c", 0.25, 0.25, 0.7955]], "relaxed_in": "r²SCAN", "starting_structure": "a calculated one from the Alexandria database"}, "values": {"plasma_frequency_eV": 3.31, "rms_fermi_velocity_1e5_m_per_s": 4.85, "resistivity_times_mean_free_path_1e-16_ohm_m2": 22.7, "lowest_plasma_frequency_eV": 1.0, "highest_plasma_frequency_eV": 3.99, "resistivity_times_mean_free_path_along_best_axis_1e-16_ohm_m2": 15.6, "resistivity_times_mean_free_path_along_worst_axis_1e-16_ohm_m2": 243}, "ground_state": {"method": "r²SCAN", "program": "dft", "energy_above_hull_meV_per_atom": 0, "magnetic_order": "none"}, "notes_on_the_results": {"notes": ["The plasma frequency is 3.99 eV in the ab plane and 1.00 along c, with a root mean square of 3.31. On their own k-mesh, these sums have 0.61 states per eV and atom at the Fermi level.", "The resistivity times λ is 15.6 × 10⁻¹⁶ Ω m² in the ab plane and 243 along c, with a harmonic mean of 22.7."]}, "run_times": {"this_property": ["r²SCAN single point with band energies, 2 runs (6 atoms, 216 k-points): 12 s (bands at 50 k-points) and 13 s (bands at 105 k-points) on 4 vCPUs (AMD EPYC).", "r²SCAN single point with band energies, 3 runs (6 atoms, 216 k-points): from 8 s (bands at 250 k-points) to 12 s (bands at 320 k-points) on 16 vCPUs (AMD EPYC), summing to 31 s.", "BoltzTraP2, band interpolation and Boltzmann transport, 3 runs (6 atoms, 4 bands): from 2 s (50 irreducible k-points) to 3 s (250 irreducible k-points) on 4 vCPUs (AMD EPYC), summing to 8 s.", "Together these used 10 vCPU-minutes."]}}